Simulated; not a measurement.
{"formula": "NaBaIrH6", "space_group": "F-43m", "property": "spin–orbit splittings at the band edges", "method": {"name": "r²SCAN with spin–orbit coupling", "program": "dft", "known_error": "In our tests on 11 semiconductors with no atom heavier than tellurium, r²SCAN's split-off energies were typically 5% under the measured ones (in Carrier and Wei, arXiv:cond-mat/0403409), while its gaps are usually too narrow, and its spin splittings have had only one test against measurement (Sakano et al., arXiv:1205.3005)."}, "notes": ["The bands, and so the gap, were made self-consistent with spin–orbit coupling, with no atom moved.", "Coordinates of k are in the reciprocal axes of the conventional cell.", "The remaining notes are on the crystal's structure and ground state.", "The gap in r²SCAN is typically 20 to 30% too narrow, by our tests.", "With spin–orbit coupling a gap in r²SCAN is usually too narrow, so it needn't be nearer the real one than the gap without."], "values": {"r²SCAN_gap_without_the_coupling_eV": 3.57, "r²SCAN_gap_with_the_coupling_eV": 3.24, "valence_top_at": "Γ", "conduction_bottom_at": "near k = (1, 0.02, 0)", "valence_split_off_energy_eV": 0.56, "valence_spin_splitting_meV": 0, "valence_spin_splitting_coefficient_α_eV_Å": "under 0.05", "conduction_spin_splitting_meV": 6, "conduction_spin_splitting_coefficient_α_eV_Å": 0.18}, "structure": {"cell": {"a": 7.789}, "sites": [["Na", "4a", 0, 0, 0], ["Ba", "4b", 0.5, 0.5, 0.5], ["Ir", "4c", 0.25, 0.25, 0.25], ["H", "24g", 0.0351, 0.25, 0.25]], "relaxed_in": "r²SCAN", "starting_structure": "a calculated one from the Materials Project"}, "ground_state": {"method": "r²SCAN", "program": "dft", "energy_above_hull_meV_per_atom": 0, "magnetic_order": "none"}, "notes_on_the_results": {"notes": ["Without the coupling, the valence edge at Γ is a threefold level. With it, the edge there is twofold, counting spins, and a fourfold level lies 555 meV lower, which is the split-off energy. The coupling has the reverse of its sign in p orbitals, so papers often give this energy a minus sign.", "Without the coupling, the conduction edge isn't a threefold level that lies clear of the other bands, so it gets no split-off energy.", "Spins at the valence edge: the band's two branches lie within 1 meV of each other. Near Γ they have no splitting that is linear in k, or one with a coefficient under 0.05 eV Å.", "Spins at the conduction edge: the band's two branches lie 6.1 meV apart. The edge lies 0.017 Å⁻¹ from X, where time reversal makes them meet, and 1.5 meV lower than the band there. Near X they part by 2αk, with a linear coefficient α of 0.18 eV Å across [1 0 0] and next to nothing along it. The spins turn the opposite way to k as k goes round the point, in Dresselhaus's pattern. Their component along any one axis makes up at most 50% of their squared length, with each direction of k weighted by its splitting squared. By the same measure, Rashba's pattern makes up 0%. The points that are equivalent to it, or nearly, have other axes, and over them all the share is 33%."]}, "run_times": {"this_property": ["r²SCAN+SOC single point with band energies (9 atoms, 4×4×4 k-mesh, with a search for the band edges over many further k-points): 5 s on 16 vCPUs (AMD EPYC)."]}}